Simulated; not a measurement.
{"formula": "GaAs", "space_group": "P6_3mc", "property": "point defect", "of": {"defect": "Si on Ga's site"}, "method": {"name": "r²SCAN supercell at one k-point, searched from several starting structures in PBEsol, corrected for its size, and set against HSE06's band edges", "program": "VASP 6.6.1, with our DFT code for the band edges and the permittivity, and pydefect 0.10.1 for the correction", "known_error": "Twenty donors' levels were 0.15 eV from measured ones on average, but the seven deeper than 0.1 eV were 0.4 off and the worst 1.4; formation energies were 0.5 eV off for Schottky and Frenkel pairs, nearly all in halides, and a like calculation of neutral oxygen vacancies was 0.8 eV off."}, "notes": ["Charges from +1 to −1 were calculated, in a supercell of 48 atoms whose images lie 10.4 Å apart. There, at one mean-value k-point, away from Γ, VASP relaxed twelve defect structures with PBEsol, and then, with r²SCAN, the best at each charge that the defect held. A relaxation stops, often at its first step in the second functional, once it is predicted to gain under 4 meV more in the first or 8 meV in the second, and that gain is counted. One that runs out of steps may have up to 50 meV left. The size correction (after Kumagai and Oba) uses a static permittivity of 12.7 to 13.4 by axis.", "Only the nearest neighbours are listed, so longer bonds may be left out."], "values": {"host_band_gap_eV": 1.34, "stable_charges": [1, 0], "transition_levels": [{"charges": "+1/0", "above_valence_band_eV": 1.34, "below_conduction_band_eV": 0.01, "kind": "shallow donor"}], "formation_energy_with_fermi_level_at_valence_band_top_eV": {"+1": -0.18, "0": 1.15, "-1": 2.9}, "formation_energy_with_fermi_level_in_mid_gap_eV": 0.49, "growth_for_these_energies": {"favours_the_defect": "most", "chemical_potentials_from_elements_at_0_K_eV": {"Si": -0.16, "Ga": -0.79}, "in_equilibrium_with": ["solid SiAs (structure by analogy)"]}}, "measured": ["Measured on GaAs (F-43m): defect level below the conduction band 6 meV, or 0.006 eV (for Si, donor).", "Measured on GaAs (F-43m): defect level below the conduction band 0.006 eV (for Si, simple donor).", "Measured on GaAs (F-43m): defect level below the conduction band 5.8 meV (for Si, shallow donor).", "Measured on GaAs (F-43m): defect level below the conduction band 5.8 meV (for Si, donor).", "Measured on GaAs (F-43m): defect level below the conduction band 5.839 meV (for Si, donor, Ga site, low temperature).", "Measured on GaAs (F-43m): defect level below the conduction band 0.00581 eV (for Si, donor, Ga site)."], "structure": {"cell": {"a": 3.994, "c": 6.587}, "sites": [["Ga", "2b", "1/3", "2/3", 0], ["As", "2b", "1/3", "2/3", 0.3739]], "relaxed_in": "r²SCAN", "starting_structure": "a calculated one from the Open Quantum Materials Database"}, "ground_state": {"method": "r²SCAN", "program": "our DFT code", "energy_above_hull_meV_per_atom": 11, "magnetic_order": "none"}, "notes_on_the_results": {"notes": ["Aligned by the mean electrostatic potential, HSE06's valence-band top lies 0.15 eV below r²SCAN's, and its conduction-band bottom 0.25 eV above r²SCAN's, whose gap is 0.94 eV with the supercell's settings. Unless it is said below, a deep level stays put while those edges move, so its depth changes by that edge's shift.", "The level (+1/0) is shallow: no deeper state of its electron was found by a search that began in PBEsol, and a hydrogen-like model with a calculated band mass of 0.091 free-electron masses binds it by under 0.01 eV. No negative state was found to be stable in the gap (though the crossing (+1/−1) lies only 0.20 eV inside the conduction band).", "At a charge of +1, it has 4 As at 2.40 Å, where Ga had 4 As at 2.45 Å.", "At a charge of −1 it or the atoms near it can rearrange, but the best such structure that was found misses being stable by 0.40 eV where it comes nearest: it has 3 As at 2.39 to 2.42 Å, where Ga had 4 As at 2.45 Å (of which 1 As is now 3.64 Å away), and lies 1.5 Å off the site.", "With the Fermi level less than 0.18 eV above the valence-band top its energy is below zero, so it would form until it had pushed the Fermi level back.", "The remaining notes are on the crystal's structure and ground state.", "The crystal lies 11 meV per atom above another structure of this formula, a measured one (COD 9008845) in space group F-43m.", "At its size, the gap in r²SCAN is typically 20 to 40% too narrow, by our tests, and can be under half the real one."]}, "run_times": {"this_property": ["Our DFT code, r²SCAN single point (4 atoms, 144 k-points): 5 s on 4 vCPUs (AMD EPYC).", "Our DFT code, HSE06 single point with band energies (4 atoms, 196 k-points, bands at 1 k-point): 20 s on 16 vCPUs (AMD EPYC).", "Our DFT code, r²SCAN single point with band energies (4 atoms, 320 k-points, bands at 4 k-points): 7 s on 4 vCPUs (AMD EPYC).", "Our DFT code, r²SCAN DFPT Γ-point phonons, permittivity and Born charges with their ground state (4 atoms, 320 k-points, 1,152-point k-mesh for the density and further k-points of its own for the field's response): 88 s on 4 vCPUs (AMD EPYC).", "pydefect, finite-size charge corrections, 11 runs: 2 to 3 s each on 4 vCPUs, summing to 28 s.", "Its runs, timed or not, include those on the perfect crystal, and any on an element, but not those behind its hull of competing phases."]}}